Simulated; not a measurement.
{"formula": "Fr2LiIr(CN)6", "space_group": "Fm-3m", "property": "spin–orbit splittings at the band edges", "method": {"name": "r²SCAN with spin–orbit coupling", "program": "dft", "known_error": "In our tests on 11 semiconductors with no atom heavier than tellurium, r²SCAN's split-off energies were typically 5% under the measured ones (in Carrier and Wei, arXiv:cond-mat/0403409), while its gaps are usually too narrow, and its spin splittings have had only one test against measurement (Sakano et al., arXiv:1205.3005)."}, "notes": ["The bands, and so the gap, were made self-consistent with spin–orbit coupling, with no atom moved.", "The crystal has an inversion, which with time reversal keeps every level twofold, so no band's spins are split.", "The remaining notes are on the crystal's structure and ground state.", "Nearly all the compounds of Fr from which the hull is built are copies of like elements' compounds, so a missing competing phase is likelier than usual.", "The gap in r²SCAN is typically 20 to 30% too narrow, by our tests.", "With spin–orbit coupling a gap in r²SCAN is usually too narrow, so it needn't be nearer the real one than the gap without."], "structure": {"cell": {"a": 10.749}, "sites": [["Fr", "8c", 0.25, 0.25, 0.25], ["Li", "4a", 0, 0, 0], ["Ir", "4b", 0.5, 0.5, 0.5], ["C", "24e", 0.3131, 0, 0], ["N", "24e", 0.205, 0, 0]], "relaxed_in": "r²SCAN", "starting_structure": "a guess, made by putting other elements into another crystal's structure, with its cell estimated from like compounds, by learned potentials and a fit to DFT's volumes"}, "values": {"r²SCAN_gap_without_the_coupling_eV": 5.72, "r²SCAN_gap_with_the_coupling_eV": 5.52, "valence_top_at": "X", "conduction_bottom_at": "Γ", "valence_spin_splitting_meV": 0, "valence_spin_splitting_coefficient_α_eV_Å": 0, "conduction_spin_splitting_meV": 0, "conduction_spin_splitting_coefficient_α_eV_Å": 0}, "ground_state": {"method": "r²SCAN", "program": "dft", "energy_above_hull_meV_per_atom": 0, "magnetic_order": "none"}, "notes_on_the_results": {"notes": ["Without the coupling, neither edge is a threefold level that lies clear of the other bands, so no split-off energy is given."]}, "run_times": {"this_property": ["r²SCAN+SOC single point with band energies (16 atoms, 3×3×3 k-mesh, with a search for the band edges over many further k-points): 98 s on 16 vCPUs (Intel Xeon)."]}}